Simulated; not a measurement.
{"formula": "YSi3N5", "space_group": "P2_12_12_1", "property": "band gap under pressure", "method": {"name": "r²SCAN, from cells of slightly less and more volume with the shape and atoms relaxed, at 0 K", "program": "dft", "known_error": "In our tests of r²SCAN on nine mostly stiff crystals without moments, the gap's dE/d ln V was on average 1.0 eV from the measured one and its dE/dP 7 meV per GPa, though a soft crystal's error per GPa can be many times that."}, "notes": ["The remaining notes are on the crystal's structure and ground state.", "The gap in r²SCAN is typically 20 to 30% too narrow, by our tests."], "structure": {"cell": {"a": 4.715, "b": 7.74, "c": 11.158}, "sites": [["Y", "4a", 0.0034, 0.0536, 0.3201], ["Si", "4a", 0.0039, 0.7914, 0.5824], ["Si", "4a", 0.0318, 0.6626, 0.8354], ["Si", "4a", 0.0412, 0.9634, 0.0399], ["N", "4a", 0.0782, 0.8431, 0.9163], ["N", "4a", 0.1812, 0.8819, 0.1693], ["N", "4a", 0.183, 0.7045, 0.6994], ["N", "4a", 0.2048, 0.4782, 0.9002], ["N", "4a", 0.2275, 0.1452, 0.9839]], "relaxed_in": "r²SCAN", "starting_structure": "a guess, made by putting other elements into another crystal's structure, and relaxing or resizing it with learned potentials"}, "values": {"gap_slope_with_pressure_meV_per_GPa": 18.4, "gap_slope_with_log_volume_eV": -3.08, "least_direct_gap_slope_with_log_volume_eV": -3.1, "hydrostatic_bulk_modulus_GPa": 168}, "ground_state": {"method": "r²SCAN", "program": "dft", "energy_above_hull_meV_per_atom": 31, "band_gap_eV": 4.32, "magnetic_order": "none"}, "notes_on_the_results": {"notes": ["With 2% less and more volume (steps of 0.02 in ln V), and the shape and atoms relaxed, the pressure changes by +3.46 and −3.25 GPa, which is a bulk modulus of 168 GPa. Each 1% of volume changes a by 0.29%, b by 0.26% and c by 0.45%.", "The r²SCAN gap changes by +62 meV when squeezed and by −61 meV when stretched, so dE/d ln V is −3.08 eV and dE/dP is 18.4 meV per GPa.", "The gap stays direct, so the least direct gap has nearly the same slope."]}, "run_times": {"this_property": ["r²SCAN relaxation in a fixed cell, 6 runs (36 atoms, 96 k-points): from 28 s (3 steps) to 65 s (6 steps) on 16 vCPUs (AMD EPYC), summing to 4.5 min.", "r²SCAN single point with band energies, 3 runs (36 atoms, bands at 30 k-points): from 14 s (24 k-points) to 16 s (30 k-points) on 16 vCPUs (AMD EPYC), summing to 45 s.", "Together these used 84 vCPU-minutes."]}}